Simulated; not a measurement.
{"formula": "SrPt2Ge2", "space_group": "P4/nmm", "property": "shifts of the vibrations at Γ with pressure", "method": {"name": "harmonic modes at Γ, from force constants by perturbation theory in r²SCAN, in cells with 2% less and more volume, with the shape and atoms relaxed", "program": "The DFT code, with our own scripts for the modes and their slopes", "known_error": "In our only test on a metal, Sb, the slope was nearly twice the measured one, while in 14 insulators without moments, half of 62 measured slopes, all under 10 cm⁻¹ per GPa, were met within 0.4."}, "notes": ["A Grüneisen parameter is −d ln ν/d ln V, and a slope is that times the frequency over the bulk modulus, both at zero pressure and 0 K.", "A line whose frequency is imaginary or zero is given no shift.", "In our tests, two codes' Grüneisen parameters differed by up to 0.15 for lines above 170 cm⁻¹, and mostly by up to 0.4 for those from 90 to 150, and none under 90 was compared. For a line near 90 cm⁻¹ that pressure softens fast, they were −5.9 and −4.4.", "In our tests on 20 non-magnetic metals in r²SCAN, 1.5 times the k-points along each axis changed the highest line's Grüneisen parameter by 3% or less in 18, and by 10 and 14% in the other two.", "A negative frequency is an imaginary one.", "The k-points can move a metal's low modes far: in our tests a denser mesh raised one by half in one metal, and made a large imaginary one real in another.", "Wavevectors q are in the reciprocal axes of the conventional cell.", "The values leave out spin–orbit coupling."], "caution": "Some of these results are doubtful; see the notes after them.", "values": {"highest_mode_slope_cm-1_per_GPa": 4.0, "highest_mode_gruneisen_parameter": 2.08, "least_gruneisen_parameter_of_modes_from_50_cm-1": 0.5, "modes": [{"frequency_cm-1": -3, "symmetry": "Eg", "allowed_in": "Raman", "gruneisen_parameter": null, "slope_cm-1_per_GPa": null, "kinetic_energy_and_motion": "Pt 81%, Ge 19%"}, {"frequency_cm-1": 54, "symmetry": "Eu", "allowed_in": "infrared", "gruneisen_parameter": 1.5, "slope_cm-1_per_GPa": 0.7, "kinetic_energy_and_motion": "Pt 81%, Ge 19%"}, {"frequency_cm-1": 70, "symmetry": "B1g", "allowed_in": "Raman", "gruneisen_parameter": 2.8, "slope_cm-1_per_GPa": 1.8, "kinetic_energy_and_motion": "Pt 100%"}, {"frequency_cm-1": 86, "symmetry": "Eg", "allowed_in": "Raman", "gruneisen_parameter": 0.5, "slope_cm-1_per_GPa": 0.4, "kinetic_energy_and_motion": "Pt 85%"}, {"frequency_cm-1": 99, "symmetry": "A2u", "allowed_in": "infrared", "gruneisen_parameter": 3.0, "slope_cm-1_per_GPa": 2.7, "kinetic_energy_and_motion": "Pt 89%"}, {"frequency_cm-1": 105, "symmetry": "A1g", "allowed_in": "Raman", "gruneisen_parameter": 2.4, "slope_cm-1_per_GPa": 2.3, "kinetic_energy_and_motion": "Pt 96%"}, {"frequency_cm-1": 106, "symmetry": "Eg", "allowed_in": "Raman", "gruneisen_parameter": 2.4, "slope_cm-1_per_GPa": 2.3, "kinetic_energy_and_motion": "Sr 91%"}, {"frequency_cm-1": 116, "symmetry": "Eu", "allowed_in": "infrared", "gruneisen_parameter": 2.5, "slope_cm-1_per_GPa": 2.7, "kinetic_energy_and_motion": "Sr 79%, Pt 19%"}, {"frequency_cm-1": 126, "symmetry": "A2u", "allowed_in": "infrared", "gruneisen_parameter": 2.0, "slope_cm-1_per_GPa": 2.3, "kinetic_energy_and_motion": "Sr 73%, Pt 19%"}, {"frequency_cm-1": 128, "symmetry": "A1g", "allowed_in": "Raman", "gruneisen_parameter": 2.0, "slope_cm-1_per_GPa": 2.3, "kinetic_energy_and_motion": "Sr 99%"}, {"frequency_cm-1": 145, "symmetry": "B1g", "allowed_in": "Raman", "gruneisen_parameter": 1.9, "slope_cm-1_per_GPa": 2.5, "kinetic_energy_and_motion": "Ge 100%"}, {"frequency_cm-1": 182, "symmetry": "Eu", "allowed_in": "infrared", "gruneisen_parameter": 1.92, "slope_cm-1_per_GPa": 3.2, "kinetic_energy_and_motion": "Ge 79%, Pt 16%; stretches Pt–Ge"}, {"frequency_cm-1": 182, "symmetry": "A2u", "allowed_in": "infrared", "gruneisen_parameter": 1.82, "slope_cm-1_per_GPa": 3.0, "kinetic_energy_and_motion": "Ge 81%; stretches Pt–Ge"}, {"frequency_cm-1": 184, "symmetry": "Eu", "allowed_in": "infrared", "gruneisen_parameter": 1.98, "slope_cm-1_per_GPa": 3.3, "kinetic_energy_and_motion": "Ge 76%, Pt 22%; stretches Pt–Ge"}, {"frequency_cm-1": 190, "symmetry": "Eg", "allowed_in": "Raman", "gruneisen_parameter": 1.89, "slope_cm-1_per_GPa": 3.3, "kinetic_energy_and_motion": "Ge 80%, Pt 18%; stretches Pt–Ge"}, {"frequency_cm-1": 197, "symmetry": "A2u", "allowed_in": "infrared", "gruneisen_parameter": 2.7, "slope_cm-1_per_GPa": 4.8, "kinetic_energy_and_motion": "Ge 77%, Pt 19%; stretches Pt–Ge"}, {"frequency_cm-1": 205, "symmetry": "A1g", "allowed_in": "Raman", "gruneisen_parameter": 3.04, "slope_cm-1_per_GPa": 5.7, "kinetic_energy_and_motion": "Ge 95%; stretches Pt–Ge"}, {"frequency_cm-1": 208, "symmetry": "Eg", "allowed_in": "Raman", "gruneisen_parameter": 2.08, "slope_cm-1_per_GPa": 4.0, "kinetic_energy_and_motion": "Ge 82%; stretches Pt–Ge"}], "bulk_modulus_GPa": 110, "percent_change_of_axes_for_1_percent_of_volume": {"a": 0.38, "c": 0.24}}, "structure": {"origin_choice": 2, "cell": {"a": 4.426, "c": 10.052}, "sites": [["Sr", "2c", 0.25, 0.25, 0.2533], ["Pt", "2a", 0.75, 0.25, 0], ["Pt", "2c", 0.25, 0.25, 0.6226], ["Ge", "2b", 0.75, 0.25, 0.5], ["Ge", "2c", 0.25, 0.25, 0.8751]], "relaxed_in": "r²SCAN", "starting_structure": "a calculated one from the Materials Cloud three-dimensional crystals database, as copied in the data set Massive Atomic Diversity"}, "ground_state": {"method": "r²SCAN", "program": "dft", "energy_above_hull_meV_per_atom": 9, "magnetic_order": "none"}, "notes_on_the_results": {"notes": ["If it's really a metal, free electrons largely hide the infrared lines.", "The lowest frequency is too near zero to tell whether the crystal would distort, since for such a vibration a real one under 20 cm⁻¹ can't be told from an imaginary one.", "Its harmonic spectrum, by frozen waves, has a mode of 37i cm⁻¹ at q = (1/4, 1/4, 1/4), so the crystal may distort at 0 K, and all of this is for the undistorted structure.", "The remaining notes are on the crystal's structure and ground state.", "The crystal lies 9 meV per atom above another structure of this formula, one built by analogy with a form of CaPt₂Ge₂, in space group P2_1/c."]}, "run_times": {"this_property": ["r²SCAN relaxation in a fixed cell, 7 runs (10 atoms, 432 k-points): from 9 s (2 steps) to 15 s (3 steps) on 16 vCPUs (AMD EPYC), summing to 90 s.", "r²SCAN DFPT Γ-point phonons with their ground state, 3 runs (10 atoms, 432 k-points): 6.9 to 8.0 min each on 16 vCPUs (AMD EPYC), summing to 22 min.", "Together these used 6.4 vCPU-hours."]}}